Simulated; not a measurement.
{"formula": "LaCuZnFeO6", "space_group": "Pc", "property": "band gap and magnetic moments under pressure", "method": {"name": "r²SCAN+U (U = 2.5 eV on Fe), from cells of slightly less and more volume with the shape and atoms relaxed, at 0 K", "program": "dft", "known_error": "In our tests of r²SCAN on nine mostly stiff crystals without moments, the gap's dE/d ln V was on average 1.0 eV from the measured one and its dE/dP 7 meV per GPa, though a soft crystal's error per GPa can be many times that, and those tests say nothing of a magnet's slopes."}, "notes": ["The remaining notes are on the crystal's structure and ground state.", "r²SCAN binds monovalent Cu in oxides too weakly against divalent Cu and the metal, by about 0.1 eV for each Cu atom in our test against measurement. So it makes Cu₂O unstable against CuO and Cu, though the real one is stable.", "In our tests on oxides, the gap in r²SCAN with a U missed measured ones by 0.5 eV on average, and was about as often too wide as too narrow.", "r²SCAN+U can choose the wrong magnetic order, or give one to a crystal that really has none."], "caution": "Some of these results are doubtful; see the notes after them.", "structure": {"cell": {"a": 5.143, "b": 5.344, "c": 9.35, "beta": 120.48}, "sites": [["La", "2a", 0, 0.2331, 0], ["Cu", "2a", 0.2457, 0.2495, 0.7503], ["Zn", "2a", 0.4267, 0.2682, 0.4853], ["Fe", "2a", 0.7219, 0.2536, 0.2475], ["O", "2a", 0.0616, 0.5008, 0.81], ["O", "2a", 0.08, 0.0239, 0.305], ["O", "2a", 0.4139, 0.4831, 0.6783], ["O", "2a", 0.4389, 0.0357, 0.6778], ["O", "2a", 0.5827, 0.2631, 0.0275], ["O", "2a", 0.7874, 0.2448, 0.4598]], "relaxed_in": "r²SCAN+U (U = 2.5 eV on Fe)", "starting_structure": "a calculated one from the Alexandria database"}, "values": {"gap_slope_with_pressure_meV_per_GPa": null, "gap_slope_with_log_volume_eV": null, "least_direct_gap_slope_with_log_volume_eV": 5.69, "log_moment_slope_with_log_volume": -0.22, "hydrostatic_bulk_modulus_GPa": 111}, "ground_state": {"method": "r²SCAN+U", "program": "dft", "energy_above_hull_meV_per_atom": 138, "band_gap_eV": 0.29, "magnetic_order": "antiferromagnetic"}, "notes_on_the_results": {"notes": ["With 1% less and more volume (steps of 0.01 in ln V), and the shape and atoms relaxed, in the same magnetic order, the pressure changes by +1.14 and −1.07 GPa, which is a bulk modulus of 111 GPa. Each 1% of volume changes a by 0.06%, b by 0.11% and c by 0.54%, and the angles too.", "The r²SCAN+U gap changes by −55 meV when squeezed and by +14 meV when stretched. Those make no single slope, as the top of the valence bands moves to another k-point when squeezed. The squeezed side alone gives a dE/d ln V of 5.45 eV and the stretched side 1.43, and neither counts as a result.", "The least direct gap changes by −59 meV when squeezed and by +54 meV when stretched, so its dE/d ln V is 5.69 eV and its dE/dP is −51.4 meV per GPa.", "The integral of the spin density's size, which is 0.43 μB per atom, changes by +0.25% when squeezed and by −0.18% when stretched, so d ln m/d ln V is −0.22."]}, "run_times": {"this_property": ["r²SCAN+U relaxation in a fixed cell, 9 runs (40 atoms, 96 k-points, spin-polarised): from 52 s (1 step) to 4.1 min (8 steps) on 16 vCPUs, summing to 19 min.", "r²SCAN+U single point with band energies, 3 runs (40 atoms, 96 k-points, bands at 121 k-points, spin-polarised): 1.8 to 2.3 min each on 16 vCPUs (AMD EPYC), summing to 6.0 min.", "Together these used 6.6 vCPU-hours."]}}